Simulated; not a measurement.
{"formula": "BaMnO3", "space_group": "P6_3/mmc", "property": "magnetic ground state among collinear orders", "method": {"name": "r²SCAN+U (U = 1.7 eV on Mn)", "program": "dft", "known_error": "On oxides and halides with a U in our tests, it told rightly whether a magnet has a net moment or is an antiferromagnet in 158 of 184, missed measured ordered moments by 0.3 μB on average, and gave an order to 10 of 11 that really have none. Its competing phases and elements may have used one too. Put on one zero, their energies agreed within 0.13 meV per atom in nine of ten, but about one magnetic run in fifty ended in another state."}, "notes": ["The moments are spins alone, and a site's is that within a sphere whose radius is about 0.4 of its atom's shortest bond.", "In our tests on oxides, the gap in r²SCAN with a U missed measured ones by 0.5 eV on average, and was about as often too wide as too narrow."], "caution": "Some of these results are doubtful; see the notes after them.", "values": {"magnetic_order": "antiferromagnetic", "kind_of_order_is_decided_in_this_method": true, "net_moment_μB_per_formula_unit": 0.0, "site_moments_μB": {"Mn": [2.56, -2.56]}, "list_of_orders": [{"order": "the ground state's order (spins opposed in all of the Mn–Mn pairs at 2.54 Å and all at 3.87 Å)", "energy_meV_per_magnetic_atom": -55}, {"order": "spins opposed in none of the Mn–Mn pairs at 2.54 Å and all at 3.87 Å", "energy_meV_per_magnetic_atom": -49}, {"order": "spins opposed in all of the Mn–Mn pairs at 2.54 Å and 2/3 at 3.87 Å", "energy_meV_per_magnetic_atom": -40}, {"order": "spins opposed in none of the Mn–Mn pairs at 2.54 Å and 2/3 at 3.87 Å", "energy_meV_per_magnetic_atom": -34}, {"order": "parallel spins", "energy_meV_per_magnetic_atom": 0}]}, "structure": {"cell": {"a": 5.647, "c": 9.227}, "sites": [["Ba", "2a", 0, 0, 0], ["Ba", "2c", "1/3", "2/3", 0.25], ["Mn", "4f", "1/3", "2/3", 0.6124], ["O", "6g", 0.5, 0, 0], ["O", "6h", 0.8118, 0.6236, 0.25]], "relaxed_in": "r²SCAN+U (U = 1.7 eV on Mn)", "starting_structure": "a calculated one from the Materials Project"}, "ground_state": {"method": "r²SCAN+U", "program": "dft", "energy_above_hull_meV_per_atom": 10}, "notes_on_the_results": {"notes": ["By their coarse meshes of k-points, the list's energies can be several meV off.", "The crystal lies 10 meV per atom above another structure of this formula, a measured one (COD 4002228) in space group P6_3/mmc too but with its atoms arranged differently.", "Spins are opposed in all of the Mn–Mn pairs at 2.54 Å. The spins form alternating (001) layers, 2.1 to 2.5 Å apart. The pairs that O bridges at over 140° are Mn–O–Mn at 3.86 Å (180°), all opposed.", "This is the lowest state found from ten collinear starts. The list's distances and energies, per Mn, are from rougher runs with fewer k-points, on the structure relaxed from parallel spins. With the two compared states relaxed and with the full k-points, this state lies 56 meV per Mn below parallel spins. The list leaves out further states, from −28 up."]}}